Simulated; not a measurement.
{"formula": "Li3TaO4", "space_group": "C2/c", "property": "electric field gradients and quadrupole couplings", "method": {"name": "r²SCAN", "program": "dft", "known_error": "In our tests on 74 crystals, 83 quadrupole couplings of various elements lay typically 10% from the measured ones, and within 25% four times in five, though small ones can be far off."}, "notes": ["The gradients are for atoms at rest. Vzz is the tensor's principal value of largest size. A coupling is the size of eQVzz/h, for the isotope's tabulated quadrupole moment Q (Stone, IAEA, INDC(NDS)-0833, 2021). A site's number counts its element's sites in the structure's order.", "Spin–orbit coupling is left out, which can move the gradients at and beside Ta. In our tests it moved some heavy elements' by next to nothing, and Bi's in Bi₂Se₃ by over half.", "The remaining notes are on the crystal's structure and ground state.", "In a wide-gap oxide of Ti, V, Nb, Ta, Mo or W, the gap in r²SCAN is typically 0 to 15% below the measured edge of absorption, by our tests."], "caution": "Some of these results are doubtful; see the notes after them.", "structure": {"cell": {"a": 8.481, "b": 8.495, "c": 9.28, "beta": 117.08}, "sites": [["Li", "8f", 0.0411, 0.1021, 0.1251], ["Li", "8f", 0.1809, 0.3767, 0.3636], ["Li", "8f", 0.1868, 0.1186, 0.8863], ["Ta", "8f", 0.0796, 0.3583, 0.6248], ["O", "8f", 0.0578, 0.3905, 0.1126], ["O", "8f", 0.0605, 0.1373, 0.6178], ["O", "8f", 0.1657, 0.3761, 0.8625], ["O", "8f", 0.1956, 0.1249, 0.3678]], "relaxed_in": "r²SCAN", "starting_structure": "a measured one from the Crystallography Open Database"}, "values": {"sites": {"Li1": {"Vzz_1e21_V_per_m2": -0.103, "asymmetry": 0.82, "Vzz_axis": "towards a neighbouring O", "isotope": "7Li", "quadrupole_coupling_size_MHz": 0.1, "highest_NQR_line_MHz": 0.055}, "Li2": {"Vzz_1e21_V_per_m2": -0.045, "asymmetry": 0.34, "Vzz_axis": "at 63° to its shortest bond (to O)", "isotope": "7Li", "quadrupole_coupling_size_MHz": 0.043, "highest_NQR_line_MHz": 0.022}, "Li3": {"Vzz_1e21_V_per_m2": 0.028, "asymmetry": 0.65, "Vzz_axis": "at 46° to its shortest bond (to O)", "isotope": "7Li", "quadrupole_coupling_size_MHz": 0.027, "highest_NQR_line_MHz": 0.014}, "Ta": {"Vzz_1e21_V_per_m2": 6.7, "asymmetry": 0.52, "isotope": "181Ta", "quadrupole_coupling_size_MHz": 513, "highest_NQR_line_MHz": 107}, "O1": {"Vzz_1e21_V_per_m2": -1.09, "asymmetry": 0.45, "isotope": "17O", "quadrupole_coupling_size_MHz": 0.673, "highest_NQR_line_MHz": 0.194}, "O2": {"Vzz_1e21_V_per_m2": -1.24, "asymmetry": 0.36, "isotope": "17O", "quadrupole_coupling_size_MHz": 0.768, "highest_NQR_line_MHz": 0.225}, "O3": {"Vzz_1e21_V_per_m2": -1.04, "asymmetry": 0.52, "isotope": "17O", "quadrupole_coupling_size_MHz": 0.641, "highest_NQR_line_MHz": 0.184}, "O4": {"Vzz_1e21_V_per_m2": -1.25, "asymmetry": 0.48, "isotope": "17O", "quadrupole_coupling_size_MHz": 0.772, "highest_NQR_line_MHz": 0.222}}}, "ground_state": {"method": "r²SCAN", "program": "dft", "energy_above_hull_meV_per_atom": 0, "magnetic_order": "none"}, "notes_on_the_results": {"notes": ["Where the asymmetry is near 1, Vzz's sign and axis say little."]}, "run_times": {"this_property": ["r²SCAN single point with electric field gradients (32 atoms, 144 k-points): 9 s on 16 vCPUs (AMD EPYC)."]}}